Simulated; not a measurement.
{"formula": "Y2Ir6B", "space_group": "Fm-3m", "property": "electric field gradients and quadrupole couplings", "method": {"name": "r²SCAN", "program": "dft", "known_error": "These runs use's own PAW data, which differ from the ground state's."}, "notes": ["The gradients are for atoms at rest. Vzz is the tensor's principal value of largest size. A coupling is the size of eQVzz/h, for the isotope's tabulated quadrupole moment Q (Stone, IAEA, INDC(NDS)-0833, 2021).", "Spin–orbit coupling is left out, which can move the gradients at and beside Ir. In our tests it moved some heavy elements' by next to nothing, and Bi's in Bi₂Se₃ by over half."], "values": {"sites": {"Y": {"Vzz_1e21_V_per_m2": 0.0}, "Ir": {"Vzz_1e21_V_per_m2": -9.67, "asymmetry": 0.0, "Vzz_axis": "along ⟨100⟩ (towards a neighbouring B)", "isotope": "191Ir", "quadrupole_coupling_size_MHz": 191, "highest_NQR_line_MHz": 95.4}, "B": {"Vzz_1e21_V_per_m2": 0.0}}}, "structure": {"cell": {"a": 8.203}, "sites": [["Y", "8c", 0.25, 0.25, 0.25], ["Ir", "24e", 0.2586, 0, 0], ["B", "4a", 0, 0, 0]], "relaxed_in": "r²SCAN", "starting_structure": "a calculated one from the Open Quantum Materials Database"}, "ground_state": {"method": "r²SCAN", "program": "dft", "energy_above_hull_meV_per_atom": 0, "magnetic_order": "none"}, "notes_on_the_results": {"notes": ["Among the atoms of Ir, Vzz lies along 3 different directions.", "By Löwdin's projections in the DFT code, Ir's d orbitals hold 7.94 electrons, and dxy + dx²−y² − (dxz + dyz)/2 − dz² is +0.26, with z along the axis of Vzz. These counts move charge from anions to cations, so they compare only between sites with like neighbours, and to about 0.03 electron. A positive imbalance makes Vzz more positive, but uneven p orbitals, which aren't counted, often outweigh it.", "The gradient at Ir is less sure than the known error says."]}, "run_times": {"this_property": ["r²SCAN single point with electric field gradients (9 atoms, 14×14×14 k-mesh): 18 s on 4 vCPUs (Intel Xeon).", "r²SCAN single point with electric field gradients on a coarser k-mesh as a check (9 atoms, 11×11×11 k-mesh): 15 s on 4 vCPUs (Intel Xeon).", "r²SCAN single point (9 atoms, 9×9×9 k-mesh): 11 s on 4 vCPUs (AMD EPYC).", "Together these used 2.9 vCPU-minutes."]}}